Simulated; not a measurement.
{"formula": "LaZrTa3O11", "space_group": "C2", "property": "relaxed structure and formation energy", "method": {"name": "r²SCAN", "program": "dft", "known_error": "On oxides and halides in our tests, it missed measured formation enthalpies by 0.07 eV per atom and volumes by 1% on average. Its competing phases and elements may have used any of our builds. Put on one zero, their energies agreed within 0.13 meV per atom in nine of ten, but about one magnetic run in fifty ended in another state."}, "notes": ["A learned potential took the relaxation's first steps, and DFT finished it. No distortion of lower symmetry was looked for, except any that an order of spins or orbitals brings, so the crystal may be unstable against one.", "The values with spin–orbit coupling rest on a further run, with no atom moved. All the others leave it out.", "The hull is built from a list of measured and predicted phases of these elements, in the same method. Most of those were relaxed by a learned potential and then loosely by DFT, which in a few left the potential's cell as it was.", "In our tests the cohesive energies of 22 transition metals missed by 0.4 eV per atom on average, and a compound carries its elements' errors in proportion.", "A label such as La1 counts that element's sites, in the structure's order.", "Our list of phases has no other structure of this formula, so none was compared.", "The relaxed crystal is itself among the listed phases, one from the Materials Project.", "In a wide-gap oxide of Ti, V, Nb, Ta, Mo or W, the gap in r²SCAN is typically 0 to 15% below the measured edge of absorption, by our tests.", "With spin–orbit coupling a gap in r²SCAN is usually too narrow, so it needn't be nearer the real one than the gap without."], "structure": {"cell": {"a": 6.297, "b": 10.872, "c": 12.506, "beta": 90.22}, "sites": [["La", "2a", 0, 0, 0], ["La", "2b", 0, 0.3341, 0.5], ["Zr", "4c", 0.1778, 0.8473, 0.2485], ["Ta", "2a", 0, 0.3339, 0], ["Ta", "2b", 0, 0.9961, 0.5], ["Ta", "4c", 0.138, 0.1689, 0.2518], ["Ta", "4c", 0.1794, 0.4888, 0.2495], ["O", "4c", 0.0045, 0.0032, 0.7915], ["O", "4c", 0.0012, 0.3347, 0.2916], ["O", "4c", 0.0893, 0.1978, 0.0955], ["O", "4c", 0.0938, 0.1378, 0.4056], ["O", "4c", 0.1235, 0.5476, 0.7494], ["O", "4c", 0.1391, 0.7929, 0.7515], ["O", "4c", 0.1514, 0.4532, 0.0955], ["O", "4c", 0.1582, 0.8821, 0.4134], ["O", "4c", 0.2409, 0.8549, 0.085], ["O", "4c", 0.2459, 0.4813, 0.4047], ["O", "4c", 0.2513, 0.6623, 0.2512]], "relaxed_in": "r²SCAN", "before_relaxation": {"source": "a calculated one from the Materials Project", "space_group": "C2", "cell": {"a": 6.366, "b": 10.986, "c": 12.585, "beta": 90.2}, "sites": [["La", "2a", 0, 0, 0], ["La", "2b", 0, 0.3356, 0.5], ["Zr", "4c", 0.1802, 0.8489, 0.2492], ["Ta", "2a", 0, 0.3343, 0], ["Ta", "2b", 0, 0.9988, 0.5], ["Ta", "4c", 0.1428, 0.1699, 0.2513], ["Ta", "4c", 0.1798, 0.4913, 0.2494], ["O", "4c", 0.0045, 0.0043, 0.7912], ["O", "4c", 0.0046, 0.3348, 0.2912], ["O", "4c", 0.0919, 0.1976, 0.0946], ["O", "4c", 0.0938, 0.1396, 0.4056], ["O", "4c", 0.1229, 0.5471, 0.7496], ["O", "4c", 0.1336, 0.79, 0.7509], ["O", "4c", 0.1544, 0.4523, 0.0956], ["O", "4c", 0.1618, 0.8849, 0.4143], ["O", "4c", 0.243, 0.8579, 0.085], ["O", "4c", 0.2467, 0.482, 0.4044], ["O", "4c", 0.2471, 0.6632, 0.2503]]}}, "values": {"formation_energy_eV_per_atom": -3.395, "energy_above_hull_meV_per_atom": 0, "cohesive_energy_eV_per_atom": 7.44, "band_gap_eV": 3.86, "gap_is_direct": false, "least_direct_gap_eV": 3.98, "density_g_per_cm3": 7.36, "volume_Å3_per_atom": 13.38, "magnetic_order": "none", "formation_energy_with_spin_orbit_eV_per_atom": -3.392, "band_gap_with_spin_orbit_eV": 3.75, "least_direct_gap_with_spin_orbit_eV": 3.92, "dimensions_of_bonding": 3, "is_polar": true, "nearest_neighbours_Å": {"Ta–O": 1.93, "Zr–O": 2.06, "La–O": 2.43}, "neighbours": {"La1 and La2": "8 O at 2.43 to 2.61 Å", "Zr": "7 O (6 at 2.06 to 2.11 and 1 at 2.51 Å) [distorted ZrO₇ pentagonal bipyramid]", "Ta1 and Ta2": "6 O at 1.93 to 2.03 Å [TaO₆ octahedron, angles 81 to 100°]", "Ta3 and Ta4": "7 O (6 at 1.94 to 2.09 and 1 at 2.42 to 2.44 Å) [distorted TaO₇ pentagonal bipyramid]", "O1 and O2": "2 Ta at 2.06 to 2.09 Å, 1 Zr at 2.11 Å and 1 La at 2.61 Å", "O3, O4, O7 and O10": "2 Ta at 1.97 to 2.03 Å (138 to 139° apart) and 1 La at 2.51 to 2.55 Å", "O5": "2 Ta at 2.00 and 2.01 Å (157° apart) and 1 Zr at 2.51 Å", "O6 and O11": "2 Ta (1 at 1.94 to 1.95 and 1 at 2.42 to 2.44 Å) and 1 Zr at 2.06 to 2.08 Å", "O8 and O9": "1 Ta at 1.93 to 1.96 Å, 1 Zr at 2.09 to 2.10 Å (Ta–O–Zr 133 to 134°) and 1 La at 2.43 to 2.46 Å"}, "shortest_distances_of_other_pairs_Å": {"Zr–Ta": 3.49, "Ta–Ta": 3.49, "La–Ta": 3.61, "La–Zr": 3.69}, "lowest_mixture_of_other_formulas": [{"formula": "LaTa3O9", "space_group": "P2_1/m", "share_of_atoms": 0.812, "formation_energy_eV_per_atom": -3.315, "structure_is_by_analogy": true}, {"formula": "ZrO2", "space_group": "P2_1/c", "share_of_atoms": 0.188, "formation_energy_eV_per_atom": -3.742, "structure_is_from": "the Materials Project"}], "energy_above_that_mixture_meV_per_atom": 0}, "notes_on_the_results": {"notes": ["Through its 8 O, each La shares edges with 2 Zr and 7 Ta. Through its 7 O, Zr shares edges with 2 La and 4 Ta, and corners with 4 Ta. Through their 6 O, Ta1 and Ta2 each share edges with 3 La, and corners with 2 Zr and 4 Ta (Ta–O–Ta 138 to 139°). Through their 7 O, Ta3 and Ta4 each share edges with 2 La, 2 Zr and 2 Ta, and corners with 1 Zr and 3 Ta.", "The formation energy is relative to double hcp La, ω-Zr (lower in r²SCAN than its usual form), bcc Ta and O₂ molecules.", "No moments survive from a start with parallel spins.", "The band gap is indirect, from the zone-boundary point k = (0, 0, 0.5) to a point near k = (0.34, 0.96, −0.15). The least direct gap lies at a point near k = (0.03, 0, −0.34). Here k is in the reciprocal axes of the conventional cell."]}, "run_times": {"relaxation_and_ground_state": ["The learned potential PET-MAD, first guess at the structure, which DFT may not use (32 atoms): 19 s on 4 vCPUs (AMD EPYC).", "r²SCAN single point, 3 runs (32 atoms): from 15 s (16 k-points) to 87 s (108 k-points) on 4 vCPUs (Intel Xeon), summing to 2.5 min.", "r²SCAN relaxation (32 atoms, 24 k-points, 7 steps): 15 s on 16 vCPUs (AMD EPYC).", "r²SCAN single point with band energies, 2 runs (32 atoms, 24 k-points): 17 s (bands at 51 k-points) and 25 s (bands at 29 k-points) on 16 vCPUs.", "r²SCAN single point with band energies (32 atoms, 24 k-points, bands at 25 k-points): 3 s on one H100 GPU.", "r²SCAN+SOC single point with band energies (32 atoms, 16 k-points, bands at 12 k-points): 2.2 min on 4 vCPUs (AMD EPYC 9R14).", "r²SCAN+SOC single point with band energies (32 atoms, 16 k-points, with a search for the band edges over many further k-points): 5 s on one H100 GPU.", "Together these used 35 vCPU-minutes and 8 s of an H100."]}}